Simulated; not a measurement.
{"formula": "NaNpO2(CO3)", "space_group": "Pmn2_1", "property": "a calculation that gave no result", "of": {"calculation": "a slab", "settings": {"faces": 3, "most_electrons": 3000, "hybrid_electrons": 1650, "states": true, "thickness": 12, "hybrid": true}, "face": "(1 1 1)", "cut": "2 of 2"}, "method": {"name": "a slab, for the crystal as relaxed in r²SCAN", "program": "dft"}, "notes": ["The remaining notes are on the crystal's structure and ground state.", "A partly filled 5f shell has several states in r²SCAN, and a calculation can end in one that is up to 0.1 eV per atom above the lowest, with another gap and another ranking of the magnetic orders.", "The ground state's moments on neptunium are the spins alone, without the orbital moments that spin–orbit coupling brings. The real moments on neptunium, and their order, may be quite different, or they may vanish.", "r²SCAN puts the filled 5f levels of neptunium too high and the empty ones too low, so the real gap may be much wider than r²SCAN's, as it was by 1.5 to 2 eV in our tests of three dioxides.", "r²SCAN can choose the wrong magnetic order, or give one to a crystal that really has none."], "caution": "The crystal's structure or ground state is in some doubt; see the notes after the results.", "structure": {"cell": {"a": 4.89, "b": 4.385, "c": 10.602}, "sites": [["Na", "2a", 0, 0.2786, 0], ["Np", "2a", 0, 0.7662, 0.2551], ["C", "2a", 0, 0.85, 0.7518], ["O", "2a", 0, 0.1387, 0.7801], ["O", "2a", 0, 0.742, 0.4267], ["O", "2a", 0, 0.7802, 0.0819], ["O", "4b", 0.2322, 0.723, 0.7382]], "relaxed_in": "r²SCAN", "starting_structure": "a calculated one from the Materials Project"}, "ground_state": {"method": "r²SCAN", "program": "dft", "energy_above_hull_meV_per_atom": 0, "magnetic_order": "ferromagnetic", "kind_of_order_is_decided_in_this_method": false}, "notes_on_the_results": {"notes": ["The slab of (1 1 1) gave no values. A run needed more time or memory than it was given.", "The remaining notes are on the crystal's structure and ground state.", "The magnetic order is undecided, since the lowest states are too close to rank with confidence."]}, "run_times": {"this_calculation": ["The learned potential PET-OMat, first guess at the structure, which DFT may not use (16 atoms): 8 s on 4 vCPUs (AMD EPYC).", "The learned potential PET-OMat, screening and relaxations of candidate slabs, 5 runs (at most 96 atoms): from 91 s (1 face) to 7.7 min (13 faces) on 16 vCPUs (AMD EPYC), summing to 15 min.", "r²SCAN single point, 12 runs (spin-polarised): from 33 s (32 atoms, 48 k-points) to 36 min (96 atoms, 8 k-points, cell with vacuum) on 16 vCPUs, summing to 2.0 h.", "r²SCAN single point, 3 runs (16 atoms, spin-polarised): from 77 s (64 k-points) to 2.1 min (72 k-points) on 4 vCPUs (Intel Xeon), summing to 5.3 min.", "r²SCAN single point, 5 runs (spin-polarised, cell with vacuum): from 13 min (64 atoms, 8 k-points) to 2.7 h (96 atoms, 45 k-points) on 32 vCPUs, summing to 6.6 h.", "r²SCAN relaxation in a fixed cell, 6 runs (spin-polarised, cell with vacuum): from 6.2 min (48 atoms, 8 k-points, 8 steps) to 3.0 h (64 atoms, 6 k-points, 46 steps) on 16 vCPUs, summing to 6.1 h.", "r²SCAN single point with band energies, 2 runs (spin-polarised, cell with vacuum): 18 min (80 atoms, 18 k-points, bands at 18 k-points) and 31 min (96 atoms, 8 k-points, bands at 14 k-points) on 16 vCPUs.", "r²SCAN single point with band energies (16 atoms, 36 k-points, bands at 1 k-point, spin-polarised): 56 s on 4 vCPUs (Intel Xeon).", "r²SCAN single point with band energies (96 atoms, 8 k-points, bands at 14 k-points, spin-polarised, cell with vacuum): 22 min on 32 vCPUs (AMD EPYC).", "HSE06 single point with band energies, 2 runs (16 atoms, 36 k-points, bands at 1 k-point, spin-polarised): 2.6 to 3.7 min each on 16 vCPUs (Intel Xeon).", "PBEsol+U single point, 2 runs (16 atoms, 18 k-points, spin-polarised): 14 to 37 s each on 4 vCPUs (AMD EPYC).", "PBEsol+U search for the lowest filling of the orbitals (16 atoms, 18 k-points, spin-polarised, light settings): 80 s on 4 vCPUs (AMD EPYC).", "HSE06 single point (48 atoms, 8 k-points, spin-polarised, cell with vacuum): 91 min on 16 vCPUs (Intel Xeon).", "HSE06 single point, with its SCF unconverged (64 atoms, 4 k-points, spin-polarised, cell with vacuum): 26 min on 16 vCPUs (Intel Xeon).", "HSE06 single point, unfinished, 2 runs (64 atoms, 4 k-points, spin-polarised, cell with vacuum): 5.0 h each on 16 vCPUs (Intel Xeon).", "r²SCAN single point, with its SCF unconverged, 2 runs (96 atoms, 8 k-points, spin-polarised, cell with vacuum): 26 to 27 min each on 16 vCPUs (Intel Xeon).", "r²SCAN single point, with its SCF unconverged, 3 runs (96 atoms, 45 k-points, spin-polarised, cell with vacuum): 55 min to 2.1 h each on 32 vCPUs (AMD EPYC), summing to 4.1 h.", "r²SCAN single point, out of memory, 2 runs (96 atoms, 45 k-points, spin-polarised, cell with vacuum): 1 to 2 s each on 32 vCPUs (AMD EPYC).", "Together these used 708 vCPU-hours."]}}